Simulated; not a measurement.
{"formula": "La2Ni6GaSi", "space_group": "C2/m", "property": "electric field gradients and quadrupole couplings", "method": {"name": "r²SCAN", "program": "our DFT code", "known_error": "In our tests on 74 crystals, 83 quadrupole couplings of various elements lay typically 10% from the measured ones, and within 25% four times in five, though small ones can be far off."}, "notes": ["The gradients are for atoms at rest. Vzz is the tensor's principal value of largest size. A coupling is the size of eQVzz/h, for the isotope's tabulated quadrupole moment Q (Stone, IAEA, INDC(NDS)-0833, 2021). A site's number counts its element's sites in the structure's order."], "caution": "Some of these results are doubtful; see the notes after them.", "structure": {"cell": {"a": 11.266, "b": 4.991, "c": 7.838, "beta": 131.35}, "sites": [["La", "4i", 0.2472, 0, 0.7963], ["Ni", "4i", 0.2506, 0, 0.4055], ["Ni", "8j", 0.026, 0.25, 0.2828], ["Ga", "2a", 0, 0, 0], ["Si", "2d", 0, 0.5, 0.5]], "relaxed_in": "r²SCAN", "starting_structure": "a calculated one from the Alexandria database"}, "values": {"sites": {"La": {"Vzz_1e21_V_per_m2": -5.0, "asymmetry": 0.61, "isotope": "139La", "quadrupole_coupling_size_MHz": 24.9, "highest_NQR_line_MHz": 5.13}, "Ni1": {"Vzz_1e21_V_per_m2": -2.26, "asymmetry": 0.88, "isotope": "61Ni", "quadrupole_coupling_size_MHz": 8.84, "highest_NQR_line_MHz": 4.96}, "Ni2": {"Vzz_1e21_V_per_m2": -3.14, "asymmetry": 0.5, "isotope": "61Ni", "quadrupole_coupling_size_MHz": 12.3, "highest_NQR_line_MHz": 6.4}, "Ga": {"Vzz_1e21_V_per_m2": -9.03, "asymmetry": 0.39, "Vzz_axis": "at 34° to its shortest bond (to Ni)", "isotope": "69Ga", "quadrupole_coupling_size_MHz": 37.3, "highest_NQR_line_MHz": 19.1}, "Si": {"Vzz_1e21_V_per_m2": -2.97, "asymmetry": 0.81}}}, "ground_state": {"method": "r²SCAN", "program": "our DFT code", "energy_above_hull_meV_per_atom": 67, "magnetic_order": "none"}, "notes_on_the_results": {"notes": ["By Löwdin's projections, Ga's p orbital along the axis of Vzz holds 1.00 electrons, and the two across it 0.85 each on average. These counts move charge from anions to cations, so they compare only between sites with like neighbours, and to about 0.03 electron. In our tests an imbalance of under 0.2 electron followed the gradient poorly.", "The gradient at Ni1 and Ni2 is less sure than the known error says. In our repeats of gradients over 0.3 × 10²¹ V/m² that passed our other checks, our DFT code's and VASP's sizes differed by over a quarter at 17 of 48 sites of Ni and 12 of 44 of Ir, against 4% of all others.", "At La, Ni1, Ni2 and Si, a coarser mesh of k-points may change the gradient by up to a quarter, or by 0.04 × 10²¹ V/m² where it is small.", "Where the asymmetry is near 1, Vzz's sign and axis say little."]}, "run_times": {"this_property": ["Our DFT code, r²SCAN single point with electric field gradients, 2 runs (10 atoms): 34 s (1,215 k-points) and 59 s (2,592 k-points) on 16 vCPUs (AMD EPYC).", "Our DFT code, r²SCAN single point (10 atoms, 560 k-points): 20 s on 16 vCPUs (AMD EPYC).", "Together these used 30 vCPU-minutes."]}}